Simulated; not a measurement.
{"formula": "V2P4S13", "space_group": "P-1", "property": "electric field gradients and quadrupole couplings", "method": {"name": "r²SCAN+rVV10", "program": "dft", "known_error": "In our tests on 74 crystals, none a known magnet or with a U, 83 quadrupole couplings lay typically 10% from the measured ones, but small ones can be far off, and in four salts with nearly degenerate d orbitals Fe's Mössbauer splittings were mostly 1.6 to 3 times too large."}, "notes": ["The gradients are for atoms at rest. Vzz is the tensor's principal value of largest size. A coupling is the size of eQVzz/h, for the isotope's tabulated quadrupole moment Q (Stone, IAEA, INDC(NDS)-0833, 2021). A site's number counts its element's sites in the structure's order.", "The gradients are those of the magnetic state, whose order, uneven filling of the orbitals or slight distortion can give a site a gradient or an asymmetry that the structure's symmetry forbids. Where it makes a site's atoms differ, the largest is given. An NQR line leaves out the hyperfine field of that order, which would split it.", "The remaining notes are on the crystal's structure and ground state.", "Without a U, the gap in r²SCAN+rVV10 of a compound with moments on an open d shell can be several times too narrow.", "r²SCAN+rVV10 can choose the wrong magnetic order, or give one to a crystal that really has none."], "caution": "Some of these results are doubtful; see the notes after them.", "values": {"sites": {"V1": {"Vzz_1e21_V_per_m2": -6.91, "asymmetry": 0.55, "Vzz_axis": "towards a neighbouring S", "isotope": "51V", "quadrupole_coupling_size_MHz": 8.69, "highest_NQR_line_MHz": 1.8}, "V2": {"Vzz_1e21_V_per_m2": -6.47, "asymmetry": 0.78, "Vzz_axis": "towards a neighbouring S", "isotope": "51V", "quadrupole_coupling_size_MHz": 8.13, "highest_NQR_line_MHz": 1.63}, "P1": {"Vzz_1e21_V_per_m2": 3.23, "asymmetry": 0.94}, "P2": {"Vzz_1e21_V_per_m2": -3.49, "asymmetry": 0.53}, "P3": {"Vzz_1e21_V_per_m2": -3.57, "asymmetry": 0.53}, "P4": {"Vzz_1e21_V_per_m2": 3.15, "asymmetry": 0.99}, "S1": {"Vzz_1e21_V_per_m2": 16.1, "asymmetry": 0.26, "isotope": "33S", "quadrupole_coupling_size_MHz": 26.9, "highest_NQR_line_MHz": 13.6}, "S2": {"Vzz_1e21_V_per_m2": 17.9, "asymmetry": 0.32, "isotope": "33S", "quadrupole_coupling_size_MHz": 30.0, "highest_NQR_line_MHz": 15.3}, "S3": {"Vzz_1e21_V_per_m2": -20.6, "asymmetry": 0.63, "isotope": "33S", "quadrupole_coupling_size_MHz": 34.6, "highest_NQR_line_MHz": 18.4}, "S4": {"Vzz_1e21_V_per_m2": 15.1, "asymmetry": 0.19, "isotope": "33S", "quadrupole_coupling_size_MHz": 25.4, "highest_NQR_line_MHz": 12.8}, "S5": {"Vzz_1e21_V_per_m2": 17.6, "asymmetry": 0.32, "isotope": "33S", "quadrupole_coupling_size_MHz": 29.5, "highest_NQR_line_MHz": 15.0}, "S6": {"Vzz_1e21_V_per_m2": 16.1, "asymmetry": 0.28, "isotope": "33S", "quadrupole_coupling_size_MHz": 27.0, "highest_NQR_line_MHz": 13.7}, "S7": {"Vzz_1e21_V_per_m2": 17.0, "asymmetry": 0.47, "isotope": "33S", "quadrupole_coupling_size_MHz": 28.6, "highest_NQR_line_MHz": 14.8}, "S8": {"Vzz_1e21_V_per_m2": -20.6, "asymmetry": 0.62, "isotope": "33S", "quadrupole_coupling_size_MHz": 34.5, "highest_NQR_line_MHz": 18.3}, "S9": {"Vzz_1e21_V_per_m2": 17.0, "asymmetry": 0.31, "isotope": "33S", "quadrupole_coupling_size_MHz": 28.6, "highest_NQR_line_MHz": 14.5}, "S10": {"Vzz_1e21_V_per_m2": 17.1, "asymmetry": 0.43, "isotope": "33S", "quadrupole_coupling_size_MHz": 28.7, "highest_NQR_line_MHz": 14.8}, "S11": {"Vzz_1e21_V_per_m2": -21.4, "asymmetry": 0.61, "isotope": "33S", "quadrupole_coupling_size_MHz": 36.0, "highest_NQR_line_MHz": 19.1}, "S12": {"Vzz_1e21_V_per_m2": 17.4, "asymmetry": 0.31, "isotope": "33S", "quadrupole_coupling_size_MHz": 29.1, "highest_NQR_line_MHz": 14.8}, "S13": {"Vzz_1e21_V_per_m2": 15.1, "asymmetry": 0.21, "isotope": "33S", "quadrupole_coupling_size_MHz": 25.3, "highest_NQR_line_MHz": 12.7}}}, "structure": {"cell": {"a": 9.112, "b": 9.717, "c": 11.637, "alpha": 72.34, "beta": 69.34, "gamma": 69.78}, "sites": [["V", "2i", 0.1021, 0.0034, 0.1122], ["V", "2i", 0.3953, 0.4976, 0.3889], ["P", "2i", 0.0027, 0.257, 0.8937], ["P", "2i", 0.2594, 0.4286, 0.2228], ["P", "2i", 0.2761, 0.0659, 0.2523], ["P", "2i", 0.3744, 0.7677, 0.4789], ["S", "2i", 0.0263, 0.1788, 0.7432], ["S", "2i", 0.0363, 0.1344, 0.2849], ["S", "2i", 0.0747, 0.5069, 0.1284], ["S", "2i", 0.1547, 0.8464, 0.9587], ["S", "2i", 0.1739, 0.3904, 0.408], ["S", "2i", 0.1962, 0.7069, 0.456], ["S", "2i", 0.2062, 0.2066, 0.9434], ["S", "2i", 0.3591, 0.999, 0.4155], ["S", "2i", 0.3679, 0.9133, 0.1431], ["S", "2i", 0.3809, 0.7335, 0.6552], ["S", "2i", 0.4006, 0.2339, 0.1472], ["S", "2i", 0.4164, 0.5551, 0.1672], ["S", "2i", 0.4126, 0.3674, 0.612]], "relaxed_in": "r²SCAN+rVV10", "starting_structure": "a measured one from the Crystallography Open Database"}, "ground_state": {"method": "r²SCAN+rVV10", "program": "dft", "energy_above_hull_meV_per_atom": 0, "magnetic_order": "ferrimagnetic"}, "notes_on_the_results": {"notes": ["By Löwdin's projections, V1's d orbitals hold 3.62 electrons, and dxy + dx²−y² − (dxz + dyz)/2 − dz² is −0.54, with z along the axis of Vzz; V2's d orbitals hold 3.62 electrons, and dxy + dx²−y² − (dxz + dyz)/2 − dz² is −0.52, with z along the axis of Vzz. These counts move charge from anions to cations, so they compare only between sites with like neighbours, and to about 0.03 electron. A positive imbalance makes Vzz more positive, but uneven p orbitals, which aren't counted, often outweigh it.", "Where the asymmetry is near 1, Vzz's sign and axis say little.", "The remaining notes are on the crystal's structure and ground state.", "Its opposed V moments are equal, as in an antiferromagnet, and it counts as ferrimagnetic only because no symmetry relates their sites."]}, "run_times": {"this_property": ["r²SCAN+rVV10 single point with electric field gradients (38 atoms, 48 k-points, spin-polarised): 2.1 min on 16 vCPUs (AMD EPYC).", "r²SCAN+rVV10 single point (38 atoms, 48 k-points, spin-polarised): 1.9 min on 16 vCPUs (AMD EPYC).", "Together these used 65 vCPU-minutes."]}}